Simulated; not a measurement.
{"formula": "BaHfF6", "space_group": "Cmme", "property": "effective masses", "method": {"name": "r²SCAN without spin–orbit coupling or phonons, as the bare bands' conductivity masses, averaged over each edge's carriers at 300 K", "program": "The DFT code and BoltzTraP2 26.3.1"}, "notes": ["A carrier's mass is the harmonic mean over directions.", "The distance to the next band is the least at one k-point, among the states within 0.1 eV of the edge.", "Coordinates of k are in the reciprocal axes of the conventional cell.", "The remaining notes are on the crystal's structure and ground state.", "The gap of a halide in r²SCAN is typically 25 to 35% too narrow, by our tests.", "With spin–orbit coupling a gap in r²SCAN is usually too narrow, so it needn't be nearer the real one than the gap without."], "caution": "Some of these results are doubtful; see the notes after them.", "structure": {"cell": {"a": 7.578, "b": 11.487, "c": 5.459}, "sites": [["Ba", "4g", 0, 0.25, 0.4375], ["Hf", "4a", 0.25, 0, 0], ["F", "8m", 0, 0.0656, 0.1571], ["F", "16o", 0.1922, 0.1259, 0.7525]], "relaxed_in": "r²SCAN", "starting_structure": "a calculated one from the Materials Project"}, "values": {"electron_mass_mₑ": 7.7, "electron_masses_by_direction_mₑ": {"along b": 5.9, "along a": 6.4, "along c": 15}, "electron_density_of_states_mass_mₑ": 11, "effective_density_of_conduction_states_at_300_K_per_cm3": 9.5e+20, "conduction_bottom_at": "zone-boundary point k = (0, 1, 0)", "distance_to_the_next_conduction_band_eV": 0.0, "hole_mass_mₑ": 3.2, "hole_masses_by_direction_mₑ": {"along a": 1.3, "along c": 9.4, "along b": 24}, "hole_density_of_states_mass_mₑ": 5.6, "effective_density_of_valence_states_at_300_K_per_cm3": 3.3e+20, "valence_top_at": "Γ", "distance_to_the_next_valence_band_eV": 0.0}, "ground_state": {"method": "r²SCAN", "program": "dft", "energy_above_hull_meV_per_atom": 9, "magnetic_order": "none"}, "notes_on_the_results": {"notes": ["The remaining notes are on the crystal's structure and ground state.", "The crystal lies 9 meV per atom above another structure of this formula, one built by analogy with a form of BaZrF₆, in space group P2_1/c."], "on_the_method": {"known_error": "We have no test on bands as narrow as its electrons' and holes', whose masses depend strongly on the functional, and whose real carriers often hop as small polarons."}}, "run_times": {"this_property": ["r²SCAN single point with band energies (16 atoms, 48 k-points, bands at 48 k-points): 20 s on 4 vCPUs (AMD EPYC).", "r²SCAN single point with band energies, 4 runs (16 atoms, 48 k-points): from 13 s (bands at 283 k-points) to 18 s (bands at 320 k-points) on 16 vCPUs (AMD EPYC), summing to 65 s.", "BoltzTraP2, band interpolation and Boltzmann transport (16 atoms, 14 bands, 548 irreducible k-points): 8 s on 4 vCPUs (AMD EPYC).", "Together these used 19 vCPU-minutes."]}}